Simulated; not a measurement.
{"formula": "Pb2CdO2BrCl", "space_group": "Cm", "property": "spin–orbit splittings at the band edges", "method": {"name": "r²SCAN with spin–orbit coupling", "program": "dft", "known_error": "In our tests on 11 semiconductors with no atom heavier than tellurium, r²SCAN's split-off energies were typically 5% under the measured ones (in Carrier and Wei, arXiv:cond-mat/0403409), while its gaps are usually too narrow, and its spin splittings have had only one test against measurement (Sakano et al., arXiv:1205.3005)."}, "notes": ["The bands, and so the gap, were made self-consistent with spin–orbit coupling, with no atom moved.", "Coordinates of k are in the reciprocal axes of the conventional cell.", "The remaining notes are on the crystal's structure and ground state.", "The gap in r²SCAN+rVV10 is typically 20 to 30% too narrow, by our tests.", "With spin–orbit coupling a gap in r²SCAN+rVV10 is usually too narrow, so it needn't be nearer the real one than the gap without."], "structure": {"cell": {"a": 12.331, "b": 3.843, "c": 7.852, "beta": 123.59}, "sites": [["Pb", "2a", 0, 0, 0], ["Pb", "2a", 0.3681, 0, 0.53], ["Cd", "2a", 0.1816, 0, 0.7551], ["O", "2a", 0.3782, 0, 0.8304], ["O", "2a", 0.9896, 0, 0.6967], ["Br", "2a", 0.7569, 0, 0.0743], ["Cl", "2a", 0.617, 0, 0.4683]], "relaxed_in": "r²SCAN+rVV10", "starting_structure": "a calculated one from the Open Quantum Materials Database"}, "values": {"r²SCAN_gap_without_the_coupling_eV": 2.66, "r²SCAN_gap_with_the_coupling_eV": 2.5, "valence_top_at": "zone-boundary point k = (1, 0, 0)", "conduction_bottom_at": "near k = (1.04, 0, −0.38)", "valence_spin_splitting_meV": 0, "valence_spin_splitting_coefficient_α_eV_Å": 0.06, "conduction_spin_splitting_meV": 5}, "ground_state": {"method": "r²SCAN+rVV10", "program": "dft", "energy_above_hull_meV_per_atom": 2, "magnetic_order": "none"}, "notes_on_the_results": {"notes": ["Without the coupling, neither edge is a threefold level that lies clear of the other bands, so no split-off energy is given.", "Spins at the valence edge: the band's two branches lie within 1 meV of each other. Near the zone-boundary point k = (1, 0, 0) they part by 2αk, with a linear coefficient α of 0.06 eV Å along [1 0 −3], under 0.05 along [0 1 0], and next to nothing at right angles to both. The spins mix Rashba's pattern with Dresselhaus's. Their component along any one axis makes up at most 79% of their squared length, with each direction of k weighted by its splitting squared. Rashba's pattern makes up 41% of the spins' squared length, with the same weights.", "Spins at the conduction edge: the band's two branches lie 4.6 meV apart. The edge lies 0.137 Å⁻¹ from the zone-boundary point k = (1, 0, −0.5), where time reversal makes them meet, and 33 meV lower than the band there. That is more than the splitting, so the edge has been moved by something else, and no linear coefficient describes it. Close to that point the band's branches part by 2αk, with α of 0.07 eV Å along [0 0 1], 0.06 along [0 1 0], and next to nothing at right angles to both, which doesn't count as the edge's."]}, "run_times": {"this_property": ["r²SCAN single point, 2 runs (7 atoms): 12 s (60 k-points) and 19 s (240 k-points) on 4 vCPUs (Intel Xeon).", "r²SCAN single point with band energies, 2 runs (7 atoms, 60 k-points): 7 s (bands at 18 k-points) and 44 s (bands at 112 k-points) on 4 vCPUs.", "r²SCAN+SOC single point with band energies (7 atoms, 60 k-points, with a search for the band edges over many further k-points): 16 s on 16 vCPUs (AMD EPYC).", "Together these used 9.7 vCPU-minutes."]}}